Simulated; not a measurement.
{"formula": "BaYAgTe3", "space_group": "Cmcm", "property": "point defect", "of": {"defect": "Zr on Y's site"}, "method": {"name": "HSE06 supercell at one k-point, with the atoms held where r²SCAN+rVV10 left them after a search in PBEsol, and corrected for its size", "program": "VASP 6.6.1, with our DFT code for the band gap and the permittivities, and pydefect 0.10.1 for the correction", "known_error": "Twenty donors' levels were 0.13 eV from measured ones on average, but the eight deeper than 0.1 eV were 0.3 off and the worst 1.2."}, "notes": ["Charges from +1 to −1 were calculated, in a supercell of 48 atoms whose images lie 10.1 Å apart. There, at one mean-value k-point, away from Γ, VASP relaxed eleven defect structures with PBEsol, and then, with r²SCAN+rVV10, the best at each charge that the defect held. A relaxation stops, often at its first step in the second functional, once it is predicted to gain under 4 meV more in the first or 8 meV in the second, and that gain is counted. One that runs out of steps may have up to 50 meV left. The size correction (after Kumagai and Oba) uses a static permittivity of 13.5 to 16.9 by axis.", "Where Zr has a partly filled d or f shell, its levels are less sure, since its structures and spins come from semilocal functionals, and a hybrid too can misplace such a shell.", "Only the nearest neighbours are listed, so longer bonds may be left out.", "The remaining notes are on the crystal's structure and ground state.", "r²SCAN+rVV10 puts Cu's and Ag's filled d levels too high, so such a compound's gap is typically 0.6 to 1.1 eV too narrow, and can close.", "With spin–orbit coupling a gap in r²SCAN+rVV10 is usually too narrow, so it needn't be nearer the real one than the gap without."], "structure": {"cell": {"a": 4.505, "b": 14.955, "c": 11.417}, "sites": [["Ag", "4c", 0, 0.4683, 0.25], ["Ba", "4c", 0, 0.7551, 0.25], ["Y", "4a", 0, 0, 0], ["Te", "4c", 0, 0.0797, 0.25], ["Te", "8f", 0, 0.3608, 0.0509]], "relaxed_in": "r²SCAN+rVV10", "starting_structure": "a measured one from the Crystallography Open Database"}, "values": {"host_band_gap_eV": 1.36, "stable_charges": [1, 0], "further_charges_may_be_stable": true, "transition_levels": [{"charges": "+1/0", "above_valence_band_eV": 0.84, "below_conduction_band_eV": 0.52}]}, "ground_state": {"method": "r²SCAN+rVV10", "program": "our DFT code", "energy_above_hull_meV_per_atom": 0, "magnetic_order": "none"}, "notes_on_the_results": {"notes": ["VASP then ran HSE06 on four of the defect's structures and on the perfect cell, with the atoms held. Those are the states that were stable in r²SCAN or might become so, with any other spin that lay lowest in PBEsol but that neither of the two could hold, and the hybrid hasn't tested any other charge. The valence-band top is the perfect cell's highest level, moved by r²SCAN's step from its k-point to the true top, and the gap of 1.4 eV is HSE06's by our DFT code. These values leave out spin–orbit coupling, which narrows the ground state's gap by 0.23 eV.", "As the Fermi level rises through the gap, the defect's charge goes from +1 to 0. (+1/0) lies 0.84 eV above the valence-band top and 0.52 eV below the conduction-band bottom. No negative state was found to be stable in the gap (but no starting structure put a second electron into the first one's distortion).", "Counting from the valence-band top, the study from r²SCAN+rVV10's energies, in the same gap, has (+1/0) at 0.84 eV. That study's energy at a charge of 0 isn't plain r²SCAN's, whose self-interaction tends to spread a carrier. The trapped electron's energy is taken from its orbital, as calculated in the same structure without that carrier.", "At a charge of +1, it has 6 Te at 2.97 Å and 4 Ag at 3.68 Å, where Y had 6 Te at 3.09 to 3.12 Å and 4 Ag at 3.67 Å. At a charge of 0, with one unpaired electron and 86% of the atoms' spin on one Zr, it has 6 Te at 2.99 to 3.04 Å and 4 Ag at 3.68 Å, where Y had 6 Te at 3.09 to 3.12 Å and 4 Ag at 3.67 Å.", "With self-interaction taken out, the study in r²SCAN traps an electron 0.52 eV from the conduction-band bottom, at a charge of 0. Methods can differ by half an eV or more on such a carrier, even on one structure."]}, "run_times": {"this_property": ["Our DFT code, r²SCAN single point, 2 runs (12 atoms): 11 s (24 k-points) and 41 s (120 k-points) on 4 vCPUs.", "Our DFT code, r²SCAN single point with band energies (12 atoms, 24 k-points, bands at 49 k-points): 8 s on 16 vCPUs (AMD EPYC).", "Our DFT code, r²SCAN single point with band energies, 2 runs (12 atoms): 25 s (24 k-points, bands at 8 k-points) and 41 s (81 k-points, bands at 4 k-points) on 4 vCPUs (Intel Xeon).", "Our DFT code, HSE06 single point (12 atoms, 48 k-points): 76 s on 32 vCPUs (AMD EPYC).", "Our DFT code, r²SCAN DFPT Γ-point phonons, permittivity and Born charges with their ground state (12 atoms, 81 k-points, further k-points of its own for the field's response): 1.9 min on 16 vCPUs (AMD EPYC).", "pydefect, finite-size charge corrections, 18 runs: 2 to 3 s each on 4 vCPUs, summing to 41 s.", "Its runs, timed or not, include those on the perfect crystal, and the semilocal search for the defect's structures."]}}